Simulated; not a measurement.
{"formula": "Ba3Am2O7", "space_group": "I4/mmm", "property": "magnetic ordering temperature, exchange couplings and magnons", "method": {"name": "r²SCAN linear response, with a classical Monte Carlo", "program": "The DFT code and UppASD 6.0.2", "known_error": "Our tests had too few crystals with such spins to give its error, but a weak ferromagnet's temperature can be over ten times too high."}, "notes": ["These values belong to the calculated collinear order, which may well not be the real one, and another order would have others.", "The spins are turned slightly, with all the electrons free to relax, and the energy is mapped on E = −Σ J e·e over pairs of unit vectors, so a positive J favours parallel spins.", "The response is on a k-mesh of 512 points, with 132 empty bands and a smearing of 0.1 eV.", "The Curie–Weiss temperature is much rougher than an ordering temperature, and can have the wrong sign where couplings compete.", "An element's sites are numbered as they come in the structure.", "The remaining notes are on the crystal's structure and ground state.", "Nearly all the compounds of Am from which the hull is built are copies of like elements' compounds, so a missing competing phase is likelier than usual.", "A partly filled 5f shell has several states in r²SCAN, and a calculation can end in one that is up to 0.1 eV per atom above the lowest, with another gap and another ranking of the magnetic orders. In our tests against measurement, r²SCAN bound trivalent americium too weakly, by about 0.8 eV for each Am atom, and tetravalent by 0.4. So it can make americium divalent where it really isn't.", "r²SCAN can give a metal moments that are too large, or that the real one lacks, and can choose the wrong order."], "caution": "Some of these results are doubtful; see the notes after them.", "values": {"neel_temperature_K": null}, "structure": {"cell": {"a": 4.407, "c": 22.052}, "sites": [["Ba", "2a", 0, 0, 0], ["Ba", "4e", 0, 0, 0.1862], ["Am", "4e", 0, 0, 0.4005], ["O", "2b", 0, 0, 0.5], ["O", "4e", 0, 0, 0.3014], ["O", "8g", 0, 0.5, 0.0982]], "relaxed_in": "r²SCAN", "starting_structure": "a guess, made by putting other elements into another crystal's structure, with its cell estimated from like compounds, by learned potentials and a fit to DFT's volumes"}, "ground_state": {"method": "r²SCAN", "program": "dft", "energy_above_hull_meV_per_atom": 14, "magnetic_order": "antiferromagnetic"}, "notes_on_the_results": {"notes": ["Because of the f moments of Am, none of the figures below is given as a value.", "An oxide or a halide without a gap is often a false metal, whose couplings can be far from the real crystal's.", "In this calculation it is a metal. Its spins are Am 5.02 μB, with what they induce around them. The moment on O3 (0.10 μB) counts as induced, and not as a spin. Spin–orbit coupling is left out, and the functional describes the f moments of Am badly, so what follows may be far from the truth.", "The chief couplings in meV, each with the first atom's number of such neighbours and how their spins lie: Am–Am −19.5 (1 at 4.39 Å, opposed), +42.2 (4 at 4.41 Å, parallel), −1.2 (4 at 6.23 Å, parallel), +0.2 (4 at 6.23 Å, opposed), −0.05 (4 at 7.33 Å, opposed).", "All of one atom's couplings add up to: Am +183 meV. In such a sum each counts as positive where it favours this order. The model fades them out between 7 and 14 Å, and each sum is of the faded ones, though the chief couplings are given whole. In the model, parallel spins lie 19 meV per spin above this order, with the structure held.", "In the model this order is stable against every small turn, so no spiral, canting or other order lies lower.", "In a classical Monte Carlo (UppASD) it orders at 376 K, against 708 K in mean field. In one direction its order has next to no stiffness, since its layers or chains are hardly coupled or since couplings cancel, and a lone layer or chain of such spins never quite orders. So the Monte Carlo's figure is only an estimate: the temperature at which the order spreads across the finite sample that was simulated, or across one of its layers. Whether and where the real crystal orders would depend on its anisotropy and on quantum fluctuations, which are left out. The Curie–Weiss temperature is +561 K.", "Magnons, by UppASD's linear spin-wave theory without anisotropy: their band is 142 meV wide, and long waves travel at 10 km/s in the fastest direction and 1.4 in the slowest. The higher magnons would be broadened by the electrons' spin flips.", "The remaining notes are on the crystal's structure and ground state.", "The ground state's moments on americium are the spins alone, without the orbital moments that spin–orbit coupling brings. The real moments on americium, and their order, may be quite different, or they may vanish.", "r²SCAN puts the filled 5f levels of americium too high and the empty ones too low, which can close a gap. Such salts are usually insulators, so the real crystal may well have a gap."]}, "run_times": {"this_property": ["r²SCAN single point (12 atoms, 72 k-points, spin-polarised, light settings): 34 s on 4 vCPUs (Intel Xeon).", "r²SCAN single point with exchange couplings (12 atoms, 512 k-points, spin-polarised): 23 min on 16 vCPUs (Intel Xeon).", "UppASD, classical Heisenberg Monte Carlo temperature scan with the model's ground state and spin waves (2 spins and 113 couplings per cell, supercells of some thousands of spins): 28 s on 16 vCPUs (AMD EPYC).", "Together these used 6.2 vCPU-hours."]}}